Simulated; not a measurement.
{"formula": "NiRe2O8", "space_group": "C2/m", "property": "surface energy and band edges", "of": {"face": "(1 1 -1)", "termination": "O, with O at 0.92 Å and O at 1.37 Å beneath it as cut"}, "method": {"name": "r²SCAN+U+rVV10 (U = 2.4 eV on Ni) on a slab, with HSE06 for the band edges that are marked so", "program": "dft", "known_error": "Magnets with a gap are untested, and on ten faces of other crystals ionisation energies were on average 0.8 eV too low in r²SCAN and 0.4 eV off in HSE06, and up to 1.7 and 1.1 too low. No slab in those tests had a U."}, "notes": ["The slab was started in the crystal's magnetic order, and no other was tried at the face.", "The band edges are the crystal's own, and leave out the face's states in the gap.", "Layers, chains or molecules can stay where the learned potential left them, with forces under the limit, so the outer atoms' moves are unsure.", "The moments are sizes, for each element's outermost atoms, however deep those lie. Each is within a sphere whose radius is about 0.4 of its atom's shortest bond, so a change in that bond at the face changes the value by that alone.", "The cut parts a slightly buckled plane of atoms, and a face that ends in the whole plane can have very different values.", "The cut breaks 4.8 Ni–O (2.02 Å) bonds per nm², for the two new faces together.", "With a U, the d or f electrons at a face may have several states, and no other was sought.", "The slab is bare and stoichiometric. A learned potential (PET-OMat) chose its cut and starting positions, from which r²SCAN+U+rVV10 relaxed it, with its middle held. A reconstruction may have been missed.", "The values leave out spin–orbit coupling.", "The remaining notes are on the crystal's structure and ground state.", "In our tests on oxides of divalent Mn or Ni, the gap in r²SCAN with a U was mostly too narrow, by up to 1.8 eV.", "r²SCAN+U+rVV10 can choose the wrong magnetic order, or give one to a crystal that really has none."], "caution": "The crystal's structure or ground state is in some doubt; see the notes after the results.", "values": {"surface_energy_J_per_m2": 0.4, "ionisation_energy_eV": 8.52, "electron_affinity_eV": 4.74, "ionisation_energy_hse06_eV": 9.1, "electron_affinity_hse06_eV": 4.41, "gap_at_face_eV": 3.68, "filled_surface_states_above_valence_top_eV": 0.11, "tensile_surface_stress_averaged_over_directions_N_per_m": -0.1, "outer_atoms_move_out_from_slab_middle_A": {"O": 0.07}, "moment_within_spheres_of_topmost_atoms_μB": {"Ni": 1.69}, "their_moment_within_spheres_in_the_crystal_μB": {"Ni": 1.72}}, "structure": {"cell": {"a": 9.624, "b": 5.747, "c": 5.658, "beta": 91.65}, "sites": [["Ni", "2a", 0, 0, 0], ["Re", "4i", 0.3277, 0, 0.294], ["O", "4i", 0.1483, 0, 0.2579], ["O", "4i", 0.3623, 0, 0.5924], ["O", "8j", 0.1069, 0.2506, 0.8335]], "relaxed_in": "r²SCAN+U+rVV10 (U = 2.4 eV on Ni)", "starting_structure": "a calculated one from the Materials Project", "slab": {"atoms": 220, "thickness_A": 18.7, "surface_cell": {"a": 11.45, "b": 15.62, "gamma": 110.9}}}, "ground_state": {"method": "r²SCAN+U+rVV10", "program": "dft", "energy_above_hull_meV_per_atom": 0, "magnetic_order": "ferromagnetic", "kind_of_order_is_decided_in_this_method": false}, "notes_on_the_results": {"notes": ["The remaining notes are on the crystal's structure and ground state.", "The crystal's relaxation began in space group P-3 with 11 atoms in the primitive cell, and didn't keep that symmetry.", "The magnetic order is undecided, since an order that lay near or below parallel spins in rougher runs has no final run on this structure."]}, "run_times": {"this_property": ["The learned potential PET-OMat, first guess at the structure, which DFT may not use (44 atoms): 15 s on 4 vCPUs (AMD EPYC).", "The learned potential PET-OMat, screening and relaxations of candidate slabs, 5 runs: from 11 s (at most 96 atoms) to 14 min (at most 200 atoms, 1 face) on 16 vCPUs, summing to 32 min.", "r²SCAN+U+rVV10 relaxation in a fixed cell, 5 runs (spin-polarised, cell with vacuum): from 2.1 min (88 atoms, 3 k-points, 7 steps) to 4.5 min (132 atoms, 4 k-points, 6 steps) on 16 vCPUs (AMD EPYC), summing to 16 min.", "r²SCAN+U+rVV10 relaxation in a fixed cell (220 atoms, 4 k-points, spin-polarised, cell with vacuum, 6 steps): 4.4 min on 32 vCPUs (AMD EPYC).", "r²SCAN+U+rVV10 single point, 11 runs (spin-polarised): from 23 s (44 atoms, 28 k-points) to 3.9 min (220 atoms, 4 k-points, cell with vacuum) on 16 vCPUs (AMD EPYC), summing to 16 min.", "r²SCAN+U+rVV10 single point (44 atoms, 40 k-points, spin-polarised): 27 s on 16 vCPUs (AMD EPYC).", "r²SCAN+U+rVV10 single point with band energies, 3 runs (spin-polarised, cell with vacuum): from 5.5 min (132 atoms, 8 k-points, bands at 14 k-points) to 13 min (220 atoms, 4 k-points, bands at 14 k-points) on 16 vCPUs, summing to 25 min.", "r²SCAN+U+rVV10 single point with band energies, 2 runs (11 atoms, 48 k-points, bands at 1 k-point, spin-polarised): 11 to 13 s each on 4 vCPUs (AMD EPYC).", "HSE06 single point with band energies (11 atoms, 48 k-points, bands at 6 k-points, spin-polarised): 37 s on 16 vCPUs (AMD EPYC).", "HSE06 single point, 3 runs (spin-polarised, cell with vacuum): from 8.1 min (88 atoms, 3 k-points) to 11 min (132 atoms, 2 k-points) on 16 vCPUs (AMD EPYC), summing to 29 min.", "Together these used 34 vCPU-hours.", "These runs were for 3 cuts of its faces together."]}}